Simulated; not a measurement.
{"formula": "Ag5(PO4)Te", "space_group": "P4/nmm", "property": "elastic stiffness", "method": {"name": "r²SCAN, from the stresses under strains of about 1% with the atoms relaxed, at 0 K", "program": "dft", "known_error": "In our tests of r²SCAN on semiconductors and insulators without moments, the bulk modulus was typically 6% from the measured one (167 crystals), and the shear modulus 4%, mostly too high (57)."}, "notes": ["The constants are the independent ones, in Voigt's notation, with x along a and y in the plane of a and b.", "The first three moduli are a polycrystal's, as Hill's means of Reuss's and Voigt's bounds, and they give the sound speeds and the Debye temperature. The hydrostatic bulk modulus is a single crystal's, in the limit of zero pressure. The minimum conductivity is Cahill's estimate of what vibrations alone would carry in the same solid fully disordered, at high temperature, and isn't the crystal's.", "An elastically stable crystal can still have unstable vibrations.", "The values leave out spin–orbit coupling.", "The remaining notes are on the crystal's structure and ground state.", "r²SCAN puts Cu's and Ag's filled d levels too high, so such a compound's gap is typically 0.8 to 1.5 eV too narrow, and can close."], "values": {"bulk_modulus_GPa": 66.6, "shear_modulus_GPa": 19.3, "young_modulus_GPa": 52.7, "poisson_ratio": 0.37, "elastically_stable": true, "elastic_constants_GPa": {"C11": 80.1, "C12": 61.8, "C13": 57.8, "C33": 84.6, "C44": 27.6, "C66": 29.1}, "density_g_per_cm3": 7.02, "hydrostatic_bulk_modulus_GPa": 66.6, "bulk_modulus_bounds_GPa": [66.6, 66.6], "shear_modulus_bounds_GPa": [17.2, 21.4], "universal_anisotropy_index": 1.2, "bulk_over_shear_modulus": 3.46, "young_moduli_along_x_y_z_GPa": [28.4, 28.4, 37.5], "linear_compressibilities_along_x_y_z_per_TPa": [5.03, 5.03, 4.94], "longitudinal_sound_speed_km_per_s": 3.63, "transverse_sound_speed_km_per_s": 1.66, "mean_sound_speed_km_per_s": 1.87, "debye_temperature_K": 219, "minimum_lattice_thermal_conductivity_W_per_m_K": 0.6}, "structure": {"origin_choice": 2, "cell": {"a": 6.986, "c": 7.387}, "sites": [["Ag", "2c", 0.25, 0.25, 0.0347], ["Ag", "8j", 0.0283, 0.0283, 0.2982], ["P", "2a", 0.75, 0.25, 0], ["O", "8i", 0.25, 0.5673, 0.8807], ["Te", "2c", 0.25, 0.25, 0.5112]], "relaxed_in": "r²SCAN", "starting_structure": "a calculated one from the Materials Project"}, "ground_state": {"method": "r²SCAN", "program": "dft", "energy_above_hull_meV_per_atom": 0, "magnetic_order": "none"}, "run_times": {"this_property": ["r²SCAN relaxation in a fixed cell for the elastic constants, 5 runs (22 atoms, 150 k-points): from 26 s (3 steps) to 77 s (6 steps) on 16 vCPUs (AMD EPYC), summing to 4.0 min.", "r²SCAN single point for the elastic constants (22 atoms, 150 k-points): 29 s on 4 vCPUs (AMD EPYC).", "Together these used 65 vCPU-minutes."]}}